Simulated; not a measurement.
{"material": "amorphous SiO₂/largely crystalline HfO₂ with an oxide layer of B", "family": "dipole layers between amorphous silica and largely crystalline hafnia", "design": {"dopant": "B", "codopant": null, "share": 50}, "added_cations_1e14_per_cm2": {"B": 7.26}, "method": "Learned potentials made this structure. NEP89 quenched the two films, and PET-MAD relaxed them, and then, with every mass set to 25 u, melted the middle of the stack at 5000 K, held it at 3200 K for 4.5 ps, cooled it to 1400 K in 9 ps and then to 100 K, and relaxed it. r²SCAN at 500 eV (PAW, Γ point, dipole correction) then relaxed it for up to 12 steps, towards 0.12 eV/Å. Atoms tagged 0 stayed where the potentials put them, and those tagged 2 moved as one body. A threshold shift is the vacuum step of a blank, which is the same stack with a layer of HfO₂, less this stack's.", "check_against_measurements": "This method missed its check: for six elements, differences between mean shifts were 0.32 V off, where 0.25 was allowed and predicting no change gives 0.44. That supports a large change's direction, and not its size. The other quantities are unchecked. No measured shift was compared for B.", "limits": "There is no silicon channel, gate metal or fixed charge, and the layer was put at the interface by hand. The potentials have no explicit long-range electrostatics. PET-MAD's energies favour large dipoles more than r²SCAN's do, so it probably exaggerates differences between layers. The slab's free faces can set its gap.", "note": "This is one small glass. Its step scatters by about 0.8 V from glass to glass, so only the mean of many is a prediction. A state's shares are as the DFT code divides it among the atoms, and another division would give other shares.", "caution": "Some of these results are doubtful; see the notes after them.", "zero_of_the_shifts": "The blank only adds HfO₂ to HfO₂, which should shift nothing, yet its vacuum step lies 0.26 ± 0.05 V from that of the stack with no layer, for an unknown cause. So the zero of these shifts is unsure by about that much, and those from the blank were mostly more negative than the measured ones. This layer's mean shift is negative from the blank and positive from the stack with no layer, so the calculation doesn't show which way it moves a threshold.", "threshold_shift_of_all_cells_V": {"mean": -0.07, "standard_error": 0.08, "cells": 127, "mean_from_the_stack_with_no_layer": 0.189}, "r2SCAN": {"vacuum_step_hafnia_less_silica_eV": -0.596, "slab_gap_eV": 4.363, "highest_filled_state_shares": {"O": 0.95, "Si": 0.0, "Hf": 0.05, "B": 0.0}, "lowest_empty_state_shares": {"O": 0.39, "Si": 0.0, "Hf": 0.61, "B": 0.0}, "threshold_shift_V": -1.262, "largest_force_left_eV_per_angstrom": 0.057, "dopants": {"B": {"effective_coordination_number": 3.16, "oxygen_bond_angstrom": 1.394, "share_of_its_oxygens_on_Si": 0.32, "share_of_its_oxygens_on_Hf": 0.76}}, "Si_O_Si_bridges": 42, "oxygens_on_one_Si": 11, "O_O_bonds": 0}, "structure_from_the_learned_potentials": {"cell_angstrom": [10.5, 10.5, 29.0], "elements": "O O Si O Si O O O O O Si Si O O O O O O O Si O O Si O O O O O Si O O O O Si O Si O Si O O Si O O O Si O O O Si O Si Si Si Si Si O O O O O O O O O Si Si Si Si O Si O Si Hf O O O Hf Hf O O O O O O Hf Hf O O O O O O O O O O O O O O O Hf Hf O O Hf Hf O O Hf Hf O O O Hf O O Hf Hf Hf O Hf O O O O O Hf O O Hf Hf O Hf O O O O Hf Hf O O Hf Hf O B B O O B O O O B B B O B O O O O O B", "tags": "00010011011110000011101100110101000001010110010010111111110011111000000011221221212122212111122122222211211112222122112211212112221121111212111211111111111111111111", "positions_angstrom": [[3.497, 2.172, 6.407], [4.709, 10.22, 8.734], [0.591, 2.062, 8.769], [7.296, 2.464, 9.311], [2.102, 1.363, 6.417], [1.678, 7.81, 5.309], [0.882, 2.286, 10.312], [4.736, 5.522, 13.03], [9.574, 1.588, 8.425], [8.78, 0.75, 10.704], [6.935, 3.914, 9.792], [3.355, 7.073, 15.826], [5.788, 4.01, 10.954], [1.025, 2.388, 5.752], [9.637, 4.157, 6.5], [4.038, 8.484, 5.961], [7.383, 0.137, 8.376], [5.687, 0.768, 6.567], [5.097, 8.236, 10.517], [5.244, 5.389, 11.577], [9.384, 6.629, 10.883], [10.448, 8.305, 9.042], [4.596, 0.998, 9.748], [8.262, 4.414, 10.564], [1.365, 6.654, 7.69], [8.922, 6.267, 8.121], [7.754, 8.124, 9.744], [2.372, 7.858, 9.969], [2.509, 8.99, 6.067], [6.751, 9.174, 12.096], [2.26, 10.498, 5.542], [3.152, 1.027, 10.451], [4.19, 7.248, 8.338], [8.236, 1.189, 9.244], [9.948, 6.637, 5.774], [6.011, 10.142, 7.708], [7.526, 5.428, 6.08], [3.904, 7.354, 9.887], [5.747, 3.474, 6.482], [1.919, 10.232, 14.45], [4.978, 2.168, 7.022], [8.523, 5.165, 13.135], [4.528, 6.996, 16.924], [4.911, 2.234, 8.665], [9.001, 5.64, 6.629], [6.754, 6.426, 11.481], [5.216, 6.1, 6.442], [1.629, 1.094, 7.966], [1.815, 1.345, 11.251], [0.963, 3.523, 8.129], [6.644, 8.095, 10.937], [9.162, 7.319, 9.377], [5.832, 0.03, 12.449], [3.534, 9.873, 14.443], [8.362, 5.608, 11.624], [4.11, 5.918, 10.575], [1.985, 2.19, 12.619], [0.81, 0.083, 11.497], [6.573, 4.87, 8.535], [2.074, 9.091, 7.62], [10.417, 0.925, 15.212], [5.624, 0.799, 10.986], [10.089, 2.101, 12.803], [4.349, 10.087, 13.026], [9.828, 0.615, 11.952], [6.244, 4.941, 6.928], [4.938, 7.596, 6.97], [1.471, 7.997, 8.615], [6.199, 8.6, 7.242], [1.042, 6.544, 6.091], [1.518, 5.007, 5.807], [0.704, 3.779, 6.527], [0.84, 6.27, 17.92], [7.761, 3.12, 14.29], [6.413, 6.488, 21.876], [9.913, 3.965, 21.686], [6.158, 3.704, 19.5], [8.163, 5.373, 22.168], [8.158, 9.252, 23.622], [8.201, 0.129, 20.04], [6.413, 3.964, 21.684], [10.088, 4.535, 17.89], [2.912, 6.488, 21.877], [4.235, 0.363, 15.513], [4.662, 5.374, 22.168], [1.161, 0.125, 22.154], [8.166, 6.813, 23.688], [8.026, 4.688, 19.595], [9.912, 1.245, 21.868], [2.116, 1.622, 15.837], [9.539, 6.864, 17.122], [9.879, 9.696, 17.628], [4.685, 5.117, 19.981], [4.66, 9.253, 23.625], [4.662, 6.812, 23.691], [4.231, 2.629, 19.457], [6.41, 9.216, 21.672], [4.661, 3.999, 23.637], [9.913, 6.49, 21.866], [4.66, 1.557, 23.682], [9.913, 9.219, 21.67], [6.413, 7.963, 23.258], [2.58, 3.661, 15.624], [4.682, 10.461, 20.06], [2.912, 9.214, 21.671], [8.187, 5.258, 17.42], [10.252, 3.54, 19.595], [1.2, 0.026, 20.05], [1.008, 3.505, 14.301], [1.161, 5.373, 22.166], [9.913, 7.961, 23.253], [1.163, 3.999, 23.638], [1.162, 1.557, 23.684], [1.172, 5.17, 19.947], [2.912, 7.962, 23.259], [2.911, 1.24, 21.866], [3.4, 5.619, 15.021], [5.876, 3.128, 15.668], [9.912, 2.706, 23.266], [6.412, 2.706, 23.264], [3.169, 0.504, 17.643], [8.502, 1.077, 14.452], [8.161, 3.999, 23.64], [1.564, 2.614, 19.482], [2.91, 3.964, 21.683], [1.912, 7.152, 16.511], [6.868, 1.868, 19.278], [4.66, 0.124, 22.152], [1.157, 6.812, 23.688], [6.412, 1.24, 21.87], [10.176, 9.273, 19.513], [2.949, 4.184, 19.433], [8.162, 1.557, 23.686], [8.419, 8.523, 17.17], [4.129, 2.502, 16.608], [6.689, 9.971, 17.597], [0.728, 7.686, 19.24], [1.161, 9.252, 23.624], [2.965, 0.956, 19.466], [8.162, 0.127, 22.153], [8.208, 8.35, 19.18], [6.896, 6.899, 17.252], [6.36, 9.388, 19.55], [2.912, 2.706, 23.262], [2.359, 4.619, 17.491], [1.239, 0.709, 15.175], [4.622, 4.972, 14.341], [3.655, 8.292, 14.803], [7.077, 1.452, 16.174], [5.605, 7.208, 17.703], [5.807, 5.025, 15.099], [9.124, 10.266, 13.078], [4.198, 3.542, 14.36], [0.837, 2.644, 13.275], [7.078, 0.135, 16.472], [8.103, 1.372, 19.403], [9.24, 1.971, 19.018], [3.487, 1.162, 16.446], [8.543, 4.941, 15.51], [7.843, 9.86, 15.6], [6.488, 4.005, 17.475], [6.663, 0.916, 13.462], [5.457, 7.794, 18.918], [8.272, 4.398, 14.318]]}, "structure_after_r2SCAN": {"cell_angstrom": [10.5, 10.5, 29.0], "elements": "O O Si O Si O O O O O Si Si O O O O O O O Si O O Si O O O O O Si O O O O Si O Si O Si O O Si O O O Si O O O Si O Si Si Si Si Si O O O O O O O O O Si Si Si Si O Si O Si Hf O O O Hf Hf O O O O O O Hf Hf O O O O O O O O O O O O O O O Hf Hf O O Hf Hf O O Hf Hf O O O Hf O O Hf Hf Hf O Hf O O O O O Hf O O Hf Hf O Hf O O O O Hf Hf O O Hf Hf O B B O O B O O O B B B O B O O O O O B", "tags": "00010011011110000011101100110101000001010110010010111111110011111000000011221221212122212111122122222211211112222122112211212112221121111212111211111111111111111111", "positions_angstrom": [[3.497, 2.172, 6.407], [4.709, 10.22, 8.734], [0.591, 2.062, 8.769], [7.309, 2.473, 9.293], [2.102, 1.363, 6.417], [1.678, 7.81, 5.309], [0.925, 2.288, 10.303], [4.835, 5.524, 13.035], [9.574, 1.588, 8.425], [8.792, 0.753, 10.698], [6.954, 3.918, 9.788], [3.56, 7.053, 15.826], [5.805, 4.009, 10.939], [1.025, 2.388, 5.752], [9.637, 4.157, 6.5], [4.038, 8.484, 5.961], [7.383, 0.137, 8.376], [5.687, 0.768, 6.567], [5.118, 8.229, 10.502], [5.271, 5.388, 11.567], [9.407, 6.631, 10.868], [10.448, 8.305, 9.042], [4.63, 0.996, 9.752], [8.284, 4.417, 10.553], [1.365, 6.654, 7.69], [8.922, 6.267, 8.121], [7.761, 8.114, 9.711], [2.378, 7.851, 9.963], [2.509, 8.99, 6.067], [6.814, 9.17, 12.058], [2.26, 10.498, 5.542], [3.19, 1.013, 10.446], [4.19, 7.248, 8.338], [8.236, 1.189, 9.244], [9.948, 6.637, 5.774], [6.011, 10.142, 7.708], [7.526, 5.428, 6.08], [3.912, 7.35, 9.89], [5.747, 3.474, 6.482], [2.05, 10.192, 14.437], [4.978, 2.168, 7.022], [8.548, 5.164, 13.117], [4.787, 6.974, 16.858], [4.911, 2.234, 8.665], [9.001, 5.64, 6.629], [6.782, 6.424, 11.45], [5.216, 6.1, 6.442], [1.629, 1.094, 7.966], [1.847, 1.321, 11.229], [0.963, 3.523, 8.129], [6.664, 8.089, 10.914], [9.17, 7.317, 9.371], [5.916, 0.035, 12.43], [3.664, 9.843, 14.422], [8.392, 5.609, 11.615], [4.118, 5.918, 10.587], [2.044, 2.124, 12.61], [0.835, 0.06, 11.425], [6.573, 4.87, 8.535], [2.074, 9.091, 7.62], [10.558, 0.904, 15.163], [5.686, 0.806, 10.965], [10.154, 2.068, 12.788], [4.44, 10.072, 12.987], [9.869, 0.596, 11.92], [6.244, 4.941, 6.928], [4.938, 7.596, 6.97], [1.471, 7.997, 8.615], [6.199, 8.6, 7.242], [1.042, 6.544, 6.091], [1.518, 5.007, 5.807], [0.704, 3.779, 6.527], [1.077, 6.22, 17.93], [7.874, 3.098, 14.277], [6.705, 6.41, 21.841], [10.205, 3.887, 21.651], [6.426, 3.623, 19.472], [8.455, 5.295, 22.133], [8.45, 9.174, 23.587], [8.49, 0.063, 20.004], [6.705, 3.886, 21.649], [10.342, 4.471, 17.869], [3.204, 6.41, 21.842], [4.375, 0.357, 15.458], [4.954, 5.296, 22.133], [1.453, 0.047, 22.119], [8.458, 6.735, 23.653], [8.284, 4.622, 19.55], [10.204, 1.167, 21.833], [2.248, 1.581, 15.84], [9.783, 6.796, 17.107], [10.136, 9.635, 17.575], [4.962, 5.045, 19.944], [4.952, 9.175, 23.591], [4.954, 6.734, 23.656], [4.505, 2.566, 19.395], [6.702, 9.138, 21.637], [4.952, 3.921, 23.602], [10.204, 6.412, 21.831], [4.952, 1.479, 23.648], [10.205, 9.141, 21.635], [6.705, 7.885, 23.223], [2.723, 3.625, 15.608], [4.963, 10.401, 20.024], [3.204, 9.136, 21.637], [8.439, 5.198, 17.413], [10.538, 3.461, 19.565], [1.481, -0.042, 20.014], [1.112, 3.461, 14.292], [1.453, 5.295, 22.132], [10.205, 7.883, 23.218], [1.455, 3.921, 23.604], [1.454, 1.479, 23.65], [1.447, 5.108, 19.912], [3.204, 7.884, 23.224], [3.203, 1.162, 21.831], [3.556, 5.593, 15.036], [6.035, 3.093, 15.656], [10.204, 2.628, 23.231], [6.704, 2.628, 23.229], [3.368, 0.45, 17.612], [8.629, 1.05, 14.43], [8.453, 3.921, 23.605], [1.845, 2.554, 19.472], [3.202, 3.886, 21.648], [2.143, 7.156, 16.555], [7.149, 1.794, 19.239], [4.952, 0.046, 22.117], [1.449, 6.734, 23.653], [6.704, 1.162, 21.835], [10.442, 9.241, 19.473], [3.226, 4.121, 19.402], [8.454, 1.479, 23.651], [8.679, 8.466, 17.129], [4.269, 2.474, 16.576], [6.929, 9.912, 17.58], [0.959, 7.63, 19.25], [1.453, 9.174, 23.59], [3.247, 0.886, 19.445], [8.454, 0.049, 22.118], [8.477, 8.291, 19.129], [7.145, 6.84, 17.207], [6.626, 9.313, 19.523], [3.204, 2.628, 23.227], [2.588, 4.584, 17.473], [1.379, 0.678, 15.161], [4.757, 4.941, 14.341], [3.822, 8.269, 14.783], [7.23, 1.402, 16.156], [5.859, 7.162, 17.653], [5.968, 4.979, 15.062], [9.191, 10.224, 13.04], [4.328, 3.516, 14.335], [0.913, 2.598, 13.279], [7.287, 0.084, 16.459], [8.385, 1.302, 19.362], [9.522, 1.903, 18.975], [3.638, 1.13, 16.421], [8.753, 4.888, 15.485], [8.055, 9.828, 15.573], [6.714, 3.95, 17.442], [6.762, 0.906, 13.443], [5.706, 7.738, 18.874], [8.383, 4.378, 14.31]]}, "notes_on_the_results": {"known_limit": "The melt's height was fixed by an assumed volume for each oxide, mostly near its crystal's, so the added thickness largely repeats that input, and says little about which volumes suit a glass. Also, the blank's own HfO₂ opens about two Si–O–Si bridges a cell, and leaves about four more oxygens on one Si, so a gain in bridges against the blank needn't mean that a layer makes any. "}, "run_times": ["melt and quench of 2 cells with the learned potential PET-MAD, 64 runs (164 atoms): 2,351 to 4,803 s each on 4 vCPUs (AMD EPYC, Intel Xeon).", "r²SCAN relaxation, 128 runs (164 atoms): 96 to 655 s each on 16 vCPUs (AMD EPYC, Intel Xeon).", "HSE06 single point, 4 runs (164 atoms): 414 to 902 s each on 16 vCPUs (AMD EPYC, Intel Xeon)."]}